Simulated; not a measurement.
{"series": "Adatoms on monolayer 1T-PtS₂", "what_changes": "the adatom", "about": "These values are gathered from the members' own records, and the series may have further members that aren't given here. A pair of members is compared in the methods that have both. The methods disagree on it if two put it in opposite orders, each by more than any stated margin, and it's otherwise too close to tell if one is within that margin. Signs are counted likewise. A percentage is null where the mean size is within the margin. Agreement between methods doesn't show that they're right.", "quantities": [{"quantity": "barrier for hopping, in the easiest direction, in eV", "methods_and_checks": ["Plane-wave PAW in the DFT code. Sites and paths were searched on a learned potential that was corrected to each member's first method, and were converged in every semilocal one, while any hybrid's values are single points. A barrier for hopping is the highest saddle on the lowest route that was found from the adatom's lowest site to a copy of it, less that site's energy. On flat faces, mostly of metals, r²SCAN+rVV10's barriers have a median error of 26% against 87 measurements, which misses our mark of 20%. Only 9 of them weren't on metals."], "members": [{"member": "H", "r²SCAN+rVV10": 0.732, "rev-vdW-DF2": 0.593, "PBEsol": 0.473}, {"member": "O", "r²SCAN+rVV10": 2.482, "rev-vdW-DF2": 2.27, "PBEsol": 2.291, "HSE06": 2.542}, {"member": "F", "r²SCAN+rVV10": 0.655, "rev-vdW-DF2": 0.504, "PBEsol": 0.539, "HSE06": 0.894}, {"member": "Na", "note": "Its own record lists a doubt.", "r²SCAN+rVV10": 0.102, "rev-vdW-DF2": 0.08, "PBEsol": 0.084, "HSE06": 0.089}, {"member": "Si", "note": "Its own record lists a doubt.", "r²SCAN+rVV10": 0.233, "rev-vdW-DF2": 0.226, "PBEsol": 0.282, "HSE06": 0.193}, {"member": "P", "note": "Its own record lists a doubt.", "r²SCAN+rVV10": 1.054, "rev-vdW-DF2": 0.953, "PBEsol": 0.918, "HSE06": 1.121}, {"member": "S", "note": "Its own record lists a doubt.", "r²SCAN+rVV10": 1.437, "rev-vdW-DF2": 1.287, "PBEsol": 1.228, "HSE06": 1.413}, {"member": "Cr", "note": "Its own record lists a doubt.", "r²SCAN+rVV10": 0.267, "HSE06": 0.188}, {"member": "Mn", "note": "Its own record lists a doubt.", "r²SCAN+rVV10": 1.146, "HSE06": 1.188}, {"member": "Fe", "note": "Its own record lists a doubt, and the adatom is only metastable on the surface. A rearranged structure has an adsorption energy of -3.36 eV in r²SCAN+rVV10.", "rev-vdW-DF2": 0.344, "PBEsol": 0.726}, {"member": "Co", "note": "Its own record lists a doubt.", "r²SCAN+rVV10": 0.211, "rev-vdW-DF2": 0.245, "PBEsol": 0.338}, {"member": "Ni", "note": "Its own record lists a doubt.", "r²SCAN+rVV10": 0.307, "rev-vdW-DF2": 0.296, "PBEsol": 0.346, "HSE06": 0.182}, {"member": "Cu", "note": "Its own record lists a doubt.", "r²SCAN+rVV10": 0.26, "rev-vdW-DF2": 0.194, "PBEsol": 0.228, "HSE06": 0.213}, {"member": "Zn", "r²SCAN+rVV10": 0.143, "rev-vdW-DF2": 0.039, "PBEsol": 0.182}, {"member": "Ga", "note": "Its own record lists a doubt.", "r²SCAN+rVV10": 0.124, "rev-vdW-DF2": 0.127, "PBEsol": 0.184}, {"member": "Ge", "note": "Its own record lists a doubt.", "r²SCAN+rVV10": 0.112, "rev-vdW-DF2": 0.115, "PBEsol": 0.164, "HSE06": 0.087}, {"member": "Rh", "note": "Its own record lists a doubt.", "r²SCAN+rVV10": 0.34, "rev-vdW-DF2": 0.333, "PBEsol": 0.352, "HSE06": 0.18}, {"member": "Pd", "r²SCAN+rVV10": 0.055, "rev-vdW-DF2": 0.066, "PBEsol": 0.108, "HSE06": 0.016}, {"member": "Ag", "note": "Its own record lists a doubt.", "r²SCAN+rVV10": 0.216, "rev-vdW-DF2": 0.17, "PBEsol": 0.193, "HSE06": 0.191}, {"member": "In", "note": "Its own record lists a doubt.", "r²SCAN+rVV10": 0.111, "rev-vdW-DF2": 0.083, "PBEsol": 0.121, "HSE06": 0.037}, {"member": "Sn", "note": "Its own record lists a doubt.", "r²SCAN+rVV10": 0.108, "rev-vdW-DF2": 0.084, "PBEsol": 0.066, "HSE06": 0.214}, {"member": "Sb", "note": "Its own record lists a doubt.", "r²SCAN+rVV10": 0.131, "rev-vdW-DF2": 0.025, "PBEsol": 0.089, "HSE06": 0.136}, {"member": "Pt", "r²SCAN+rVV10": 0.177, "rev-vdW-DF2": 0.144, "PBEsol": 0.1, "HSE06": 0.22}, {"member": "Au", "note": "Its own record lists a doubt.", "r²SCAN+rVV10": 0.175, "rev-vdW-DF2": 0.177, "PBEsol": 0.25, "HSE06": 0.055}, {"member": "Pb", "note": "Its own record lists a doubt.", "r²SCAN+rVV10": 0.093, "rev-vdW-DF2": 0.067, "PBEsol": 0.064, "HSE06": 0.174}, {"member": "Bi", "rev-vdW-DF2": 0.549, "PBEsol": 0.584}]}, {"quantity": "adsorption energy, in eV"}]}